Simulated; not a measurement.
{"formula": "Ag3NbS4", "space_group": "P-43m", "property": "point defect", "of": {"defect": "interstitial H"}, "method": {"name": "HSE06 supercell at one k-point, with the atoms held where r²SCAN+rVV10 left them after a search in PBEsol, and corrected for its size", "program": "VASP 6.6.1, with our DFT code for the band gap and the permittivities, and pydefect 0.10.1 for the correction"}, "notes": ["Charges from +1 to −1 were calculated, in a supercell of 48 atoms whose images lie 10.4 Å apart. There, at one mean-value k-point, away from Γ, VASP relaxed ten defect structures with PBEsol, and then, with r²SCAN+rVV10, the best at each charge that the defect held. A relaxation stops, often at its first step in the second functional, once it is predicted to gain under 4 meV more in the first or 8 meV in the second, and that gain is counted. One that runs out of steps may have up to 50 meV left. The size correction (after Kumagai and Oba) uses a static permittivity of 5.2.", "Only its likeliest places were calculated, so a lower one may have been missed. Only the nearest neighbours are listed, so longer bonds may be left out.", "The remaining notes are on the crystal's structure and ground state.", "r²SCAN+rVV10 puts Cu's and Ag's filled d levels too high, so such a compound's gap is typically 0.6 to 1.1 eV too narrow, and can close."], "caution": "Some of these results are doubtful; see the notes after them.", "structure": {"cell": {"a": 5.988}, "sites": [["Ag", "3c", 0, 0.5, 0.5], ["Nb", "1b", 0.5, 0.5, 0.5], ["S", "4e", 0.2741, 0.2741, 0.2741]], "relaxed_in": "r²SCAN+rVV10", "starting_structure": "a calculated one, made by putting other elements into a structure from the Materials Project or the Crystallography Open Database and relaxing it with the learned potential PET-OMat"}, "values": {"host_band_gap_eV": 2.56, "stable_charges": [1, 0, -1], "transition_levels": [{"charges": "+1/0", "above_valence_band_eV": 1.21, "below_conduction_band_eV": 1.35}, {"charges": "0/-1", "above_valence_band_eV": 1.93, "below_conduction_band_eV": 0.63}]}, "ground_state": {"method": "r²SCAN+rVV10", "program": "our DFT code", "energy_above_hull_meV_per_atom": 41, "magnetic_order": "none"}, "notes_on_the_results": {"notes": ["VASP then ran HSE06 on three of the defect's structures and on the perfect cell, with the atoms held. Those are the states that were stable in r²SCAN or might become so, and the hybrid hasn't tested any other charge. The valence-band top is the perfect cell's highest level, moved by r²SCAN's step from its k-point to the true top, and the gap of 2.6 eV is HSE06's by our DFT code.", "As the Fermi level rises through the gap, the defect's charge goes from +1 to 0, then −1. (+1/0) lies 1.21 eV above the valence-band top and 1.35 eV below the conduction-band bottom. (0/−1) lies 1.93 eV above the valence-band top and 0.63 eV below the conduction-band bottom.", "Counting from the valence-band top, the study from r²SCAN+rVV10's energies, in the same gap, has (+1/0) at 1.27 eV; (0/−1) at 1.71 eV.", "At a charge of +1, it has 1 S at 1.36 Å. At a charge of 0, with one unpaired electron and 83% of the atoms' spin on one Nb, it has 1 S at 1.36 Å, and one Ag atom has moved 0.8 Å away from it. At a charge of −1, it has 1 Nb at 1.81 Å.", "HSE06 often makes so wide a gap too narrow, by a few tenths of an eV or, in the widest, by over 2 eV, so levels may lie further from one edge or both than is given, and one just inside the true gap may be missed."], "on_the_method": {"known_error": "This sort of defect wasn't checked systematically, but donors' levels deeper than 0.1 eV were 0.3 eV from measured ones on average, and anion vacancies' 0.5 eV."}}, "run_times": {"this_property": ["Our DFT code, r²SCAN single point, 2 runs (8 atoms): 8 s (54 k-points) and 12 s (256 k-points) on 4 vCPUs (AMD EPYC).", "Our DFT code, r²SCAN single point with band energies, 2 runs (8 atoms, 54 k-points): 11 s (bands at 19 k-points) and 13 s (bands at 13 k-points) on 4 vCPUs (AMD EPYC).", "Our DFT code, HSE06 single point with band energies (8 atoms, 54 k-points, bands at 2 k-points): 43 s on 16 vCPUs (AMD EPYC).", "Our DFT code, r²SCAN single point with band energies (8 atoms, 5×5×5 k-mesh, bands at 4 k-points): 6 s on 4 vCPUs (Intel Xeon).", "Our DFT code, r²SCAN DFPT Γ-point phonons, permittivity and Born charges with their ground state (8 atoms, 5×5×5 k-mesh, further k-points of its own for the field's response): 26 s on 16 vCPUs (AMD EPYC).", "pydefect, finite-size charge corrections, 12 runs: 2 to 3 s each on 4 vCPUs (AMD EPYC), summing to 33 s.", "Its runs, timed or not, include those on the perfect crystal, and the semilocal search for the defect's structures."]}}